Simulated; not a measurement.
{"formula": "Sr2Pt3Zn4Ga", "space_group": "P-4m2", "property": "electric field gradients and quadrupole couplings", "method": {"name": "r²SCAN", "program": "dft", "known_error": "These runs use's own PAW data, which differ from the ground state's."}, "notes": ["The gradients are for atoms at rest. Vzz is the tensor's principal value of largest size. A coupling is the size of eQVzz/h, for the isotope's tabulated quadrupole moment Q (Stone, IAEA, INDC(NDS)-0833, 2021). A site's number counts its element's sites in the structure's order.", "Spin–orbit coupling is left out, which can move the gradients at and beside Pt. In our tests it moved some heavy elements' by next to nothing, and Bi's in Bi₂Se₃ by over half."], "caution": "Some of these results are doubtful; see the notes after them.", "values": {"sites": {"Sr": {"Vzz_1e21_V_per_m2": 2.81, "asymmetry": 0.42, "isotope": "87Sr", "quadrupole_coupling_size_MHz": 20.7, "highest_NQR_line_MHz": 3.4}, "Pt1": {"Vzz_1e21_V_per_m2": 5.44, "asymmetry": 0.0, "Vzz_axis": "along c"}, "Pt2": {"Vzz_1e21_V_per_m2": -17.7, "asymmetry": 0.02, "Vzz_axis": "along c (towards a neighbouring Zn)"}, "Zn1": {"Vzz_1e21_V_per_m2": 1.14, "asymmetry": 0.0, "isotope": "67Zn", "quadrupole_coupling_size_MHz": 3.38, "highest_NQR_line_MHz": 1.01}, "Zn2": {"Vzz_1e21_V_per_m2": 0.83, "asymmetry": 0.0, "isotope": "67Zn", "quadrupole_coupling_size_MHz": 2.45, "highest_NQR_line_MHz": 0.736}, "Zn3": {"Vzz_1e21_V_per_m2": -3.89, "asymmetry": 0.87, "isotope": "67Zn", "quadrupole_coupling_size_MHz": 11.5, "highest_NQR_line_MHz": 3.1}, "Ga": {"Vzz_1e21_V_per_m2": -2.01, "asymmetry": 0.0, "isotope": "69Ga", "quadrupole_coupling_size_MHz": 8.32, "highest_NQR_line_MHz": 4.16}}}, "structure": {"cell": {"a": 4.239, "c": 10.916}, "sites": [["Sr", "2g", 0, 0.5, 0.252], ["Pt", "1a", 0, 0, 0], ["Pt", "2g", 0, 0.5, 0.6327], ["Zn", "1c", 0.5, 0.5, 0.5], ["Zn", "1d", 0, 0, 0.5], ["Zn", "2g", 0, 0.5, 0.8658], ["Ga", "1b", 0.5, 0.5, 0]], "relaxed_in": "r²SCAN", "starting_structure": "a calculated one from the Alexandria database"}, "ground_state": {"method": "r²SCAN", "program": "dft", "energy_above_hull_meV_per_atom": 61, "magnetic_order": "none"}, "notes_on_the_results": {"notes": ["At Pt1, a coarser mesh of k-points changes the gradient by 10%.", "By Löwdin's projections in the DFT code, Pt1's d orbitals hold 9.22 electrons, and dxy + dx²−y² − (dxz + dyz)/2 − dz² is −0.08, with z along the axis of Vzz; Pt2's d orbitals hold 9.34 electrons, and dxy + dx²−y² − (dxz + dyz)/2 − dz² is +0.01, with z along the axis of Vzz. These counts move charge from anions to cations, so they compare only between sites with like neighbours, and to about 0.03 electron. A positive imbalance makes Vzz more positive, but uneven p orbitals, which aren't counted, often outweigh it.", "The gradient at Pt1 and Pt2 is what is left of large parts that cancel.", "At Sr, Zn1, Zn2, Zn3 and Ga, a coarser mesh of k-points may change the gradient by up to a quarter, or by 0.04 × 10²¹ V/m² where it is small.", "We haven't compared a gradient at Pt1 and Pt2 with measurement, so the known error doesn't cover it.", "Where the asymmetry is near 1, Vzz's sign and axis say little."]}, "run_times": {"this_property": ["r²SCAN single point with electric field gradients (10 atoms, 1,960 k-points): 58 s on 4 vCPUs (Intel Xeon).", "r²SCAN single point with electric field gradients on a coarser k-mesh as a check (10 atoms, 968 k-points): 90 s on 4 vCPUs (Intel Xeon).", "r²SCAN single point (10 atoms, 432 k-points): 32 s on 4 vCPUs (AMD EPYC).", "Together these used 12 vCPU-minutes."]}}